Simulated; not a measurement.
{"formula": "NaTlHgF6", "space_group": "P4_2nm", "property": "refractive index and optical absorption", "method": {"name": "r²SCAN by independent particles, moved to HSE06's gap, without excitons, local fields, phonons or spin–orbit coupling", "program": "dft", "known_error": "In our tests on 54 crystals with direct gaps over 1.2 eV, it missed the refractive index measured below the gap by 3% on average, while Abbe numbers were about a quarter too high, and absorption near the edge was often only half the measured."}, "notes": ["If p, d or f levels of Tl and Hg form a band edge, spin–orbit coupling mixes them, which can brighten a weak or forbidden transition, though not one that parity forbids, and can shrink the spread between polarisations.", "The onsets share the error of HSE06's gap. In our tests on 150 semiconductors to which it gave 1 to 4 eV, HSE06 missed the measured gap by 0.3 eV on average, and was up to about 1 eV too narrow in ionic ones.", "The remaining notes are on the crystal's structure and ground state.", "The gap of a halide in r²SCAN is typically 25 to 35% too narrow, by our tests.", "With spin–orbit coupling a gap in r²SCAN is usually too narrow, so it needn't be nearer the real one than the gap without."], "caution": "Some of these results are doubtful; see the notes after them.", "structure": {"cell": {"a": 5.143, "c": 10.678}, "sites": [["Na", "2a", 0, 0, 0], ["Tl", "2a", 0, 0, 0.3343], ["Hg", "2a", 0, 0, 0.666], ["F", "4c", 0.1888, 0.1888, 0.1751], ["F", "4c", 0.1912, 0.1912, 0.4914], ["F", "4c", 0.2019, 0.2019, 0.8343]], "relaxed_in": "r²SCAN", "starting_structure": "a calculated one from the Alexandria database"}, "values": {"refractive_index_at_long_wavelengths": 1.59, "electronic_permittivity": 2.53, "refractive_index_at_589_nm": 1.61, "refractive_index_at_589_nm_by_polarisation": {"across c": 1.6, "along c": 1.63}, "birefringence_at_long_wavelengths": 0.03, "birefringence_at_589_nm": 0.03, "abbe_number": 32, "onset_of_direct_absorption_at_1_per_μm_eV": 4.06, "onset_above_band_gap_eV": 0.59, "onset_of_direct_absorption_at_10_per_μm_eV": 5.16, "direct_absorption_at_589_nm_per_μm": 0, "efficiency_of_an_ideal_solar_cell_0.5_μm_thick_by_direct_absorption_percent": 0.1}, "ground_state": {"method": "r²SCAN", "program": "dft", "energy_above_hull_meV_per_atom": 29, "magnetic_order": "none"}, "notes_on_the_results": {"notes": ["Every transition is moved up by 1.30 eV, which makes the least direct gap 3.77 eV, as in HSE06. The band gap in HSE06 is 3.47 eV, and without phonons nothing is absorbed between the two.", "The transition across r²SCAN's least direct gap, at Γ, is weak: its Kane energy 2|p|²/m is 0.01 eV, as a mean over polarisations (0.00 across c and 0.04 along c). The first transition at that point whose mean Kane energy is 1 eV or more lies 1.26 eV higher.", "Some polarisation reaches 1 per μm at 4.01 eV, and at 4.28 eV all of them do, a spread of 0.27 eV. By axis, it is first reached at 4.01 eV across c and 4.28 eV along c.", "Up to 11 eV, the mean ε₂, smoothed by 0.1 eV, has 5 peaks, of which the lowest in energy and the most prominent are 1.4 at 5.8 eV, 1.7 at 6.7 eV, 1.9 at 8.1 eV and 1.2 at 9.1 eV.", "Spin–orbit coupling, which is left out, narrows the least direct gap by 0.15 eV, and may move the onsets by as much."]}, "run_times": {"this_property": ["HSE06 single point with band energies (18 atoms, 75 k-points, bands at 6 k-points): 72 s on 16 vCPUs (Intel Xeon).", "r²SCAN single point with independent-particle optics (18 atoms, 64 k-points, 143 bands, k·p interpolation between the k-points): 3.0 min on 4 vCPUs (Intel Xeon).", "r²SCAN single point with independent-particle optics (18 atoms, 64 k-points, 1 k-point for the optics, 27 empty bands): 56 s on 4 vCPUs (Intel Xeon).", "Together these used 35 vCPU-minutes."]}}